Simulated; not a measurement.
{"formula": "Cu2MgSiTe3S", "space_group": "Cm", "property": "point defect", "of": {"defect": "F on Te's site", "site": ["Te", "4b", 0.1253, 0.2365, 0.7413]}, "method": {"name": "DD-RSH-CAM supercell at one k-point, with the atoms held where r²SCAN+rVV10 left them after a search in PBEsol, and corrected for its size", "program": "VASP 6.6.1, with our DFT code for the band gap and the permittivities, our DFT code for the step to the valence-band top, and pydefect 0.10.1 for the correction", "known_error": "Seventeen donors' levels were 0.19 eV from measured ones on average, but the six deeper than 0.1 eV were 0.4 off and the worst 1.7. Any check of this hybrid's levels against measurement, here or in the notes, used r²SCAN's step from the supercell's highest filled level to the valence-band top. None was repeated with the hybrid's own step, which is used here. That step is calculated in our DFT code, and is taken to be the same in VASP."}, "notes": ["Charges from +1 to −1 were calculated, in a supercell of 48 atoms whose images lie 10.9 Å apart. There, at one mean-value k-point, away from Γ, VASP relaxed twelve defect structures with PBEsol, and then, with r²SCAN+rVV10, the best at each charge that the defect held. A relaxation stops, often at its first step in the second functional, once it is predicted to gain under 4 meV more in the first or 8 meV in the second, and that gain is counted. One that runs out of steps may have up to 50 meV left. The size correction (after Kumagai and Oba) uses a static permittivity of 9.8 to 10.7 by axis. Of two sites it is on the one that is lowest at a charge of +1, by 0.05 eV in PBEsol. Its other charges were started only there, and on another site its levels may differ.", "Only the nearest neighbours are listed, so longer bonds may be left out.", "The remaining notes are on the crystal's structure and ground state.", "r²SCAN+rVV10 puts Cu's and Ag's filled d levels too high, so such a compound's gap is typically 0.6 to 1.1 eV too narrow, and can close."], "caution": "Some of these results are doubtful; see the notes after them.", "values": {"host_band_gap_eV": 1.97, "stable_charges": [1, -1], "transition_levels": [{"charges": "+1/-1", "above_valence_band_eV": 1.12, "below_conduction_band_eV": 0.85}]}, "structure": {"cell": {"a": 8.384, "b": 8.391, "c": 6.968, "beta": 125.8}, "sites": [["Cu", "4b", 0, 0.225, 0], ["Mg", "2a", 0.4545, 0, 0.4455], ["Si", "2a", 0.0048, 0, 0.4664], ["Te", "2a", 0.6314, 0, 0.2041], ["Te", "4b", 0.1253, 0.2365, 0.7413], ["S", "2a", 0.0916, 0, 0.2256]], "relaxed_in": "r²SCAN+rVV10", "starting_structure": "a calculated one from the Open Quantum Materials Database"}, "ground_state": {"method": "r²SCAN+rVV10", "program": "our DFT code", "energy_above_hull_meV_per_atom": 87, "magnetic_order": "none"}, "notes_on_the_results": {"notes": ["VASP then ran DD-RSH-CAM on four of the defect's structures and on the perfect cell, with the atoms held. Those are the states that were stable in r²SCAN or might become so, and the hybrid hasn't tested any other charge. The valence-band top is the perfect cell's highest level, moved by DD-RSH-CAM's own step from its k-point to the true top, and the gap of 2.0 eV is DD-RSH-CAM's by our DFT code. These values leave out spin–orbit coupling, which narrows the ground state's gap by 0.08 eV. The step from the perfect cell's highest filled level to the valence-band top is 0.31 eV, by two DD-RSH-CAM runs in our DFT code on r²SCAN+rVV10's structures: the perfect supercell at its one k-point, and the crystal's own cell on a k-mesh. Having only one k-point shifts that level, usually downwards through the exact exchange, and counting the step from it cancels that error. DD-RSH-CAM's share of exact exchange falls from 100% at short range to 12% at long range, which is the inverse of the crystal's electronic permittivity, and is half way between at 0.4 Å. In our tests DD-RSH-CAM gives Cu₂O its measured gap, but makes those of CuCl, CuBr and CuI 0.5 to 0.8 eV too wide.", "As the Fermi level rises through the gap, the defect's charge goes from +1 to −1. (+1/−1) lies 1.12 eV above the valence-band top and 0.85 eV below the conduction-band bottom. It takes more than one electron at once (negative U), and there the charge 0 lies 0.51 eV higher.", "Counting from the valence-band top, the study from r²SCAN+rVV10's energies, in HSE06's gap of 1.7 eV, has (+1/−1) at 0.87 eV. That puts (+1/−1) 0.85 eV below HSE06's conduction-band bottom.", "At a charge of +1, it has 1 Si at 1.73 Å and 1 Mg at 2.08 Å, where Te had 1 Si at 2.52 Å, 2 Cu at 2.57 Å and 1 Mg at 2.78 Å (of which 2 Cu are now 3.96 to 4.00 Å away), and lies 1.2 Å off the site. At a charge of −1, it has 1 Mg at 1.84 Å and 1 Cu at 2.09 Å, where Te had 1 Si at 2.52 Å, 2 Cu at 2.57 Å and 1 Mg at 2.78 Å (of which 1 Cu is now 3.20 Å away and 1 Si is now 3.23 Å away), and lies 1.1 Å off the site, and one Mg atom has moved 1.0 Å towards the defect's site.", "At a charge of +1, DD-RSH-CAM leaves a force of 0.7 eV/Å, net of any in the perfect cell, on an atom, so that state might gain up to some tenths of an eV by relaxing."]}, "run_times": {"this_property": ["Our DFT code, r²SCAN DFPT permittivity and Born charges with their ground state (8 atoms, 120 k-points, further k-points of its own for the field's response): 58 s on 16 vCPUs (AMD EPYC).", "Our DFT code, RPA@r²SCAN dielectric matrix at one q-point with its ground state (8 atoms, 4 k-points, 829 empty bands, 150 eV screening cutoff): 26 s on 16 vCPUs (AMD EPYC).", "Our DFT code, DD-RSH-CAM single point (8 atoms, 75 k-points): 1.7 min on 16 vCPUs (AMD EPYC).", "Our DFT code, DD-RSH-CAM's screened stand-in single point with band energies (8 atoms, 75 k-points, bands at 5 k-points): 2.4 min on 16 vCPUs (AMD EPYC).", "Our DFT code, r²SCAN single point, 2 runs (8 atoms): 10 s (60 k-points) and 24 s (200 k-points) on 4 vCPUs (AMD EPYC).", "Our DFT code, r²SCAN single point with band energies, 2 runs (8 atoms, 60 k-points): 10 s (bands at 21 k-points) and 30 s (bands at 106 k-points) on 4 vCPUs (AMD EPYC).", "Our DFT code, HSE06 single point with band energies (8 atoms, 75 k-points, bands at 5 k-points): 2.0 min on 16 vCPUs (AMD EPYC).", "Our DFT code, r²SCAN single point with band energies (8 atoms, 100 k-points, bands at 4 k-points): 13 s on 4 vCPUs (AMD EPYC).", "Our DFT code, r²SCAN DFPT Γ-point phonons, permittivity and Born charges with their ground state (8 atoms, 120 k-points, further k-points of its own for the field's response): 71 s on 16 vCPUs (AMD EPYC).", "pydefect, finite-size charge corrections, 16 runs: 2 to 3 s each on 4 vCPUs (AMD EPYC), summing to 35 s.", "Our DFT code, DD-RSH-CAM single point of the perfect supercell for the step to the valence-band top (48 atoms, 1 k-point): 34 s on 16 vCPUs (Intel Xeon).", "Our DFT code, DD-RSH-CAM single point with band edges for the step to the valence-band top (8 atoms, 125 k-points): 36 s on 16 vCPUs (Intel Xeon).", "Its runs, timed or not, include those on the perfect crystal, and the semilocal search for the defect's structures."]}}